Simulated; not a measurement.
{"formula": "Mn(N2H4)(SO4)", "space_group": "Pccn", "property": "magnetic ordering temperature, exchange couplings and magnons", "method": {"name": "r²SCAN fit to collinear orders' energies, with a classical Monte Carlo", "program": "The DFT code and UppASD 6.0.2", "known_error": "On insulators in our tests, it came within a quarter of the measured ordering temperature for 8 of 17, and was mostly too high."}, "notes": ["The couplings are from the energies of collinear orders, with the relaxed crystal held. 15 runs were made, in cells of up to 96 atoms. The k-meshes have 12 to 24 points.", "The magnons are from linear spin-wave theory without anisotropy.", "The Curie–Weiss temperature is much rougher than an ordering temperature, and can have the wrong sign where couplings compete.", "A coupling's neighbours are the number of such pairs that an atom of its first site has, on average.", "With the same couplings, quantum spins S would have mean-field and Curie–Weiss temperatures (S + 1)/S times as large as these classical ones.", "For Cr, Mn, Fe and Ni, r²SCAN's couplings are about 1.2 to 2.2 times too strong (judging by Alaei et al., arXiv:2504.15764). Classical spins order too low, which partly hides that in the temperature.", "The remaining notes are on the crystal's structure and ground state.", "r²SCAN can choose the wrong magnetic order, or give one to a crystal that really has none."], "caution": "Some of these results are doubtful; see the notes after them.", "structure": {"cell": {"a": 6.387, "b": 7.873, "c": 9.046}, "sites": [["Mn", "4a", 0, 0, 0], ["N", "8e", 0.2328, 0.6582, 0.0784], ["H", "8e", 0.1062, 0.6394, 0.0118], ["H", "8e", 0.1865, 0.6254, 0.1823], ["S", "4c", 0.25, 0.25, 0.2405], ["O", "8e", 0.0636, 0.2183, 0.1462], ["O", "8e", 0.2127, 0.0984, 0.8334]], "relaxed_in": "r²SCAN", "starting_structure": "a measured one from the Crystallography Open Database"}, "values": {"neel_temperature_K": 14, "mean_field_temperature_K": 22, "curie_weiss_temperature_K": -25, "model_keeps_the_order": true, "magnon_bandwidth_meV": 2.4, "fastest_magnon_speed_km_per_s": 1.5, "slowest_magnon_speed_km_per_s": 0.69, "mean_spins_with_what_they_induce_μB": {"Mn": 5.0}, "chief_couplings": [{"pair": "Mn–Mn", "distance_Å": 5.07, "neighbours": 2, "spins": "opposed", "J_meV": -2.11}, {"pair": "Mn–Mn", "distance_Å": 5.07, "neighbours": 2, "spins": "opposed", "J_meV": -0.22}, {"pair": "Mn–Mn", "distance_Å": 5.54, "neighbours": 4, "spins": "parallel", "J_meV": -0.11}, {"pair": "Mn–Mn", "distance_Å": 6.0, "neighbours": 4, "spins": "opposed", "J_meV": -0.35}, {"pair": "Mn–Mn", "distance_Å": 8.76, "neighbours": 4, "spins": "opposed", "J_meV": -0.01}]}, "ground_state": {"method": "r²SCAN", "program": "dft", "energy_above_hull_meV_per_atom": 117, "magnetic_order": "antiferromagnetic"}, "notes_on_the_results": {"notes": ["They are fitted to E = −Σ J e·e over pairs of unit vectors, so a positive J favours parallel spins. There are 7 couplings, out to 8.8 Å, which take in those of longer bonds. Of the couplings, 2 are too small to tell from none, and taken as none. The fit has no separate term for one bond within that reach, at 8.76 Å, so its coupling is either missing or taken in by others. The fit misses the energies by 0.01 meV per spin, where those energies span 6.1 meV per spin.", "All of one atom's couplings add up to: Mn +5.70 meV. In such a sum each counts as positive where it favours this order. In the model, parallel spins lie 6.1 meV per spin above this order, with the structure held.", "In the model this order is stable against every small turn, so no spiral, canting or other order lies lower.", "The remaining notes are on the crystal's structure and ground state.", "Without a U, the gap in r²SCAN of a compound with moments on an open d shell can be several times too narrow."]}, "run_times": {"this_property": ["r²SCAN single point, 15 runs (spin-polarised): from 11 s (48 atoms, 24 k-points) to 25 s (96 atoms, 16 k-points) on 16 vCPUs (AMD EPYC), summing to 4.4 min.", "UppASD, classical Heisenberg Monte Carlo temperature scan with the model's ground state and spin waves (4 spins and 32 couplings per cell, supercells of some thousands of spins): 27 s on 16 vCPUs (AMD EPYC).", "Together these used 78 vCPU-minutes."]}}